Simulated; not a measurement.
{"formula": "PbGdF5", "space_group": "C2/c", "property": "effective masses", "method": {"name": "r²SCAN without spin–orbit coupling or phonons, as the bare bands' conductivity masses, averaged over each edge's carriers at 300 K", "program": "The DFT code and BoltzTraP2 26.3.1", "known_error": "We have no test on magnets or on bands as narrow as its holes', whose masses depend strongly on the functional, and whose real carriers often hop as small polarons."}, "notes": ["A carrier's mass is the harmonic mean over directions.", "The distance to the next band is the least at one k-point, among the states within 0.1 eV of the edge.", "A density-of-states mass is that of one band with both spins which would hold as many carriers.", "Spin–orbit coupling on its heavy atoms can change the masses markedly.", "The moments are held in their order, which a real crystal may have lost at 300 K. Another order, even of nearly the same energy, can halve or double a heavy mass.", "Coordinates of k are in the reciprocal axes of the conventional cell.", "The remaining notes are on the crystal's structure and ground state.", "Without spin–orbit coupling, the gap in r²SCAN of a halide of Tl or Pb is typically about 10% too narrow.", "With spin–orbit coupling a gap in r²SCAN is usually too narrow, so it needn't be nearer the real one than the gap without.", "r²SCAN can choose the wrong magnetic order, or give one to a crystal that really has none."], "caution": "The crystal's structure or ground state is in some doubt; see the notes after the results.", "values": {"electron_mass_mₑ": 0.91, "electron_masses_by_direction_mₑ": {"at 13° from [10−1]": 0.71, "at 22° from the normal to the bc plane": 0.97, "along b": 1.2}, "electron_density_of_states_mass_mₑ": 0.93, "effective_density_of_conduction_states_at_300_K_per_cm3": 2.2e+19, "conduction_bottom_at": "near k = (0.04, 1, 0.34)", "distance_to_the_next_conduction_band_of_its_spin_eV": 0.13, "distance_to_the_conduction_bottom_of_the_other_spin_eV": 0.06, "hole_mass_mₑ": 5.7, "hole_masses_by_direction_mₑ": {"at 7° from [10−1]": 4.8, "at 9° from [101]": 5.6, "along b": 7.0}, "hole_density_of_states_mass_mₑ": 6.4, "effective_density_of_valence_states_at_300_K_per_cm3": 4e+20, "valence_top_at": "near k = (0.41, 1, 0.43)", "distance_to_the_next_valence_band_of_its_spin_eV": 0.01, "distance_to_the_valence_top_of_the_other_spin_eV": 0.07}, "structure": {"cell": {"a": 4.341, "b": 15.986, "c": 5.815, "beta": 93.09}, "sites": [["Pb", "4e", 0, 0.1786, 0.25], ["Gd", "4e", 0, 0.4243, 0.25], ["F", "4e", 0, 0.8754, 0.25], ["F", "8f", 0.0074, 0.3088, 0.0021], ["F", "8f", 0.2335, 0.4614, 0.601]], "relaxed_in": "r²SCAN", "starting_structure": "a calculated one, made by putting other elements into a structure from the Materials Project or the Crystallography Open Database and relaxing it with the learned potential PET-OMat"}, "ground_state": {"method": "r²SCAN", "program": "dft", "energy_above_hull_meV_per_atom": 10, "magnetic_order": "ferromagnetic", "kind_of_order_is_decided_in_this_method": false}, "notes_on_the_results": {"notes": ["The remaining notes are on the crystal's structure and ground state.", "The magnetic order is undecided, since the lowest states are too close to rank with confidence.", "The gap depends on the order: in r²SCAN and on the same k-points, another state, with opposed spins and no net moment, has a gap that is 0.06 eV wider."]}, "run_times": {"this_property": ["r²SCAN single point with band energies, 6 runs (14 atoms, 216 k-points, spin-polarised): from 11 s (bands at 2 k-points) to 58 s (bands at 320 k-points) on 16 vCPUs, summing to 3.2 min.", "BoltzTraP2, band interpolation and Boltzmann transport (14 atoms, 22 bands, 587 irreducible k-points): 24 s on 4 vCPUs (AMD EPYC).", "Together these used 53 vCPU-minutes."]}}